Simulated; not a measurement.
{"formula": "SmHS", "space_group": "P-6m2", "property": "band gap", "method": {"name": "HSE06, without phonons or spin–orbit coupling", "program": "our DFT code", "known_error": "In our tests on six semiconductors with 4f electrons in the core, HSE06's gap was narrower than the measured one, mostly an edge of absorption, by 0.35 eV on average and by up to 0.6."}, "notes": ["Real 4f levels can lie within the gap, and absorb light below it.", "The remaining notes are on the crystal's structure and ground state.", "Sm is calculated as trivalent, with its 4f electrons held in the core, so their moment and levels are left out. Its PAW file is pslibrary's, regenerated with an added f projector that was set by agreement with VASP.", "Sm's empty 4f level may really lie below the conduction band, and narrow the gap."], "values": {"band_gap_eV": 2.48, "gap_type": "indirect", "valence_top_at": "A", "conduction_bottom_at": "Γ", "least_direct_gap_eV": 3.06, "least_direct_gap_at": "A"}, "structure": {"cell": {"a": 3.839, "c": 3.824}, "sites": [["Sm", "1a", 0, 0, 0], ["H", "1c", "1/3", "2/3", 0], ["S", "1f", "2/3", "1/3", 0.5]], "relaxed_in": "r²SCAN", "starting_structure": "a calculated one from the Alexandria database"}, "ground_state": {"method": "r²SCAN", "program": "our DFT code", "energy_above_hull_meV_per_atom": 0, "band_gap_eV": 2.17, "magnetic_order_without_4f_moments": "none"}, "run_times": {"this_property": ["Our DFT code, HSE06 single point (3 atoms, 6×6×6 k-mesh): 6 s on 16 vCPUs (Intel Xeon)."]}}